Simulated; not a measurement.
{"formula": "La4Cu6MnS10", "space_group": "P-1", "property": "the gap and the moments in a hybrid functional", "method": {"name": "a hybrid functional, starting from the crystal as relaxed in r²SCAN", "program": "dft", "settings": {"hybrid": "PBE0"}, "run_in": "PBE0", "as_run": ["The DFT code calculated the crystal as relaxed in r²SCAN, with no atom moved and in its magnetic order, in PBE0, which has 25% exact exchange at every range, with the rest of exchange and correlation from PBE."], "in_general": "Bands and any moments are made self-consistent in the hybrid from the ground state's magnetic order, with atoms held and without spin–orbit coupling. The less a crystal screens, the more exact exchange it needs. In our tests against 125 nonmagnetic solids' measured gaps, HSE06 was mostly nearer where PBE0 gave under 5 eV, which averaged 0.5 too wide. PBE0 was nearer above. Beyond 6.5 eV both fell short. The DFT code gives the levels and the moments, and our own scripts find the band edges among them."}, "notes": ["The DFT code calculated the crystal as relaxed in r²SCAN, with no atom moved and in its magnetic order, in PBE0, which has 25% exact exchange at every range, with the rest of exchange and correlation from PBE."], "structure": {"cell": {"a": 6.604, "b": 7.301, "c": 8.822, "alpha": 83.56, "beta": 74.3, "gamma": 89.86}, "sites": [["La", "2i", 0.2234, 0.426, 0.6722], ["La", "2i", 0.4421, 0.0899, 0.2523], ["Cu", "2i", 0.057, 0.8391, 0.5492], ["Cu", "2i", 0.1671, 0.4041, 0.0734], ["Cu", "2i", 0.2764, 0.7039, 0.1543], ["Mn", "1a", 0, 0, 0], ["S", "2i", 0.0293, 0.9142, 0.283], ["S", "2i", 0.1802, 0.4069, 0.3315], ["S", "2i", 0.1804, 0.6924, 0.9187], ["S", "2i", 0.372, 0.2056, 0.9258], ["S", "2i", 0.41, 0.7707, 0.4997]], "relaxed_in": "r²SCAN", "starting_structure": "a measured one from the Crystallography Open Database"}, "values": {"band_gap_by_PBE0_in_eV": 3.19}, "notes_on_the_results": {"notes": ["Band gap (PBE0): 3.19 eV, direct. That is in the zone of the magnetic cell, which is twice as large as the crystal's primitive cell and folds its bands. r²SCAN's own gap is 1.73 eV, and direct.", "Moments in PBE0: Mn 4.44 (4.34 before) μB, with a net moment of 0.00 μB per formula unit."]}, "run_times": {"this_calculation": ["PBE0 single point with band energies (42 atoms, 8 k-points, bands at 5 k-points, spin-polarised): 2.5 min on 32 vCPUs (AMD EPYC)."]}}